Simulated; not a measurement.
{"formula": "ScOCl", "space_group": "Pmmn", "property": "Seebeck coefficient against doping and temperature", "of": {"carriers": "electrons"}, "method": {"name": "Boltzmann equation at a constant relaxation time, on HSE06's bands with spin–orbit coupling", "program": "The DFT code and BoltzTraP2 26.3.1", "known_error": "In our only tests with gaps over 1 eV in r²SCAN, on three oxides and TiCoSb, whose gaps reach 2.2 eV, it fell short of all 14 measured coefficients, typically by a third. Our tests had bands that were fitted to HSE06's levels at fewer k-points. Our checks add no k-points between the lines that a note describes, so a value can occasionally be off by several times what they show, above all where many bands cross near an edge, as in a supercell."}, "notes": ["Each mass is that of one parabolic band with as many electrons and the same conductivity or Seebeck coefficient.", "While one sign of carrier conducts, the coefficient depends on how the relaxation time changes with energy, and not on its length. The second set of values has scattering in proportion to the density of states, which in doped crystals missed measurements by more, nearly always falling short, and sometimes had the wrong sign.", "Doping only moves the Fermi level in the static crystal's bands, which is crude at 10²¹ per cm³. Phonon drag and polarons are left out, and whether the crystal can be so doped or so heated isn't calculated.", "The remaining notes are on the crystal's structure and ground state.", "The gap in r²SCAN+rVV10 is typically 20 to 30% too narrow, by our tests."], "caution": "Some of these results are doubtful; see the notes after them.", "values": {"net_doping_per_cm3": [1e+18, 1e+19, 1e+20, 1e+21], "seebeck_coefficient_microvolt_per_K": {"300 K": [-691, -493, -298, -131], "600 K": [-783, -584, -387, -196], "900 K": [-827, -628, -430, -235]}, "seebeck_coefficient_with_scattering_by_density_of_states_microvolt_per_K": {"300 K": [-635, -437, -240, -76], "600 K": [-724, -526, -329, -145], "900 K": [-775, -577, -379, -187]}, "seebeck_coefficient_by_axis_microvolt_per_K": {"a": {"300 K": [-746, -547, -351, -166], "600 K": [-820, -622, -423, -225], "900 K": [-851, -652, -454, -255]}, "b": {"300 K": [-667, -469, -274, -106], "600 K": [-755, -557, -360, -172], "900 K": [-804, -606, -408, -214]}, "c": {"300 K": [-743, -544, -342, -134], "600 K": [-782, -583, -384, -183], "900 K": [-816, -618, -419, -221]}}, "conductivity_over_relaxation_time_1e18_per_ohm_m_s": {"300 K": [0.015, 0.15, 1.5, 14], "600 K": [0.013, 0.13, 1.3, 12], "900 K": [0.011, 0.11, 1.1, 10]}, "conductivity_over_relaxation_time_by_axis_1e18_per_ohm_m_s": {"a": {"300 K": [0.012, 0.12, 1.3, 16], "600 K": [0.016, 0.16, 1.6, 17], "900 K": [0.015, 0.15, 1.5, 15]}, "b": {"300 K": [0.031, 0.31, 3.0, 24], "600 K": [0.022, 0.21, 2.1, 19], "900 K": [0.016, 0.16, 1.6, 14]}, "c": {"300 K": [0.0011, 0.011, 0.11, 1.4], "600 K": [0.0011, 0.011, 0.11, 1.1], "900 K": [0.00091, 0.0091, 0.091, 0.86]}}, "fermi_level_above_the_conduction_band_bottom_eV": {"300 K": [-0.15, -0.09, -0.02, 0.06], "600 K": [-0.35, -0.23, -0.11, 0.03], "900 K": [-0.58, -0.4, -0.22, -0.03]}, "conductivity_mass_in_electron_masses": {"300 K": [1.9, 1.9, 1.9, 2.0], "600 K": [2.2, 2.2, 2.2, 2.3], "900 K": [2.6, 2.6, 2.6, 2.8]}, "seebeck_mass_in_electron_masses": {"300 K": [4.6, 4.6, 4.7, 5.1], "600 K": [4.7, 4.7, 4.7, 4.7], "900 K": [4.4, 4.4, 4.4, 4.3]}, "highest_power_factor_over_relaxation_time_1e10_W_per_m_K2_s": {"300 K": 24, "600 K": 47, "900 K": 56}, "doping_at_that_power_factor_per_cm3": {"300 K": 1e+21, "600 K": 1e+21, "900 K": 1e+21}, "seebeck_coefficient_at_that_power_factor_microvolt_per_K": {"300 K": -131, "600 K": -196, "900 K": -235}, "gap_of_these_bands_eV": 5.99}, "structure": {"origin_choice": 2, "cell": {"a": 3.46, "b": 3.941, "c": 8.097}, "sites": [["Sc", "2a", 0.25, 0.25, 0.1162], ["O", "2b", 0.25, 0.75, 0.0384], ["Cl", "2b", 0.25, 0.75, 0.6606]], "relaxed_in": "r²SCAN+rVV10", "starting_structure": "a calculated one from the Materials Cloud three-dimensional crystals database, as copied in the data set Massive Atomic Diversity"}, "ground_state": {"method": "r²SCAN+rVV10", "program": "dft", "energy_above_hull_meV_per_atom": 18, "magnetic_order": "none"}, "notes_on_the_results": {"notes": ["HSE06's levels were calculated at every k-point. A rough fit to them, from r²SCAN's bands, served only to choose the first of those k-points.", "The bands have a gap of 5.99 eV, against a gap of 4.77 eV in r²SCAN with spin–orbit coupling.", "Within 0.3 eV of their bottom, the conduction bands have minima at Γ (one valley, shared by 2 bands), at the zone-boundary point k = (0, 0.5, 0) (one valley, shared by 2 bands, 0.06 eV higher) and at the zone-boundary point k = (0.5, 0.5, 0.5) (one valley, shared by 2 bands, 0.28 eV higher). Here k is in the reciprocal axes of the conventional cell. Valleys with a barrier of under 15 meV between them count as one. Where two bands cross, the interpolation can make the crossing look like a valley.", "The sums count the calculated bands' states within 1.2 eV of the band edges, with BoltzTraP2's limit on the Fermi function's argument (fd._FD_XMAX) set to 60. For the second set, our script finds the mean squared velocity at each energy in bins of 0.005 meV, on up to eight randomly shifted k-meshes.", "BoltzTraP2 interpolated the bands from 664 k-points that symmetry leaves distinct, and misses further points near the edges by about 1 meV. The crystal's lattice planes lie up to 8.1 Å apart, so each k-point near a band edge was put on a line of 12 across the zone, at right angles to those planes. As a check, the sums were repeated with lines of half as many, and with a Fourier series that is smoother from one line to the next, each time with other random shifts. That changes the given tables of Seebeck coefficients and conductivities by 1% or less, with a coefficient's size taken as at least 86 μV/K and at most 500.", "The values without an axis are for grains of all orientations side by side. It can conduct under 5% as well along c as it does at best, so the coefficient there is of little use.", "The highest power factor is sought among the dopings of 10¹⁷ to 10²¹ per cm³ that give the coefficient the carriers' own sign, and leave the Fermi level within 0.5 eV of the gap. At 300, 600 and 900 K it is still rising at one of those limits.", "The remaining notes are on the crystal's structure and ground state.", "The crystal lies 18 meV per atom above another structure of this formula, one built by analogy with a form of YOCl, in space group R-3m."]}, "run_times": {"this_property": ["r²SCAN single point, 2 runs (6 atoms): 5 s (80 k-points) and 8 s (336 k-points) on 4 vCPUs (AMD EPYC).", "r²SCAN single point with band energies, 2 runs (6 atoms, 80 k-points): 5 s (bands at 4 k-points) and 9 s (bands at 127 k-points) on 4 vCPUs (AMD EPYC).", "r²SCAN+SOC single point with band energies, 2 runs (6 atoms, 80 k-points): 13 s (bands at 72 k-points) and 14 s (bands at 183 k-points) on 16 vCPUs (Intel Xeon).", "r²SCAN+SOC single point with band energies, 4 runs (6 atoms, 80 k-points): from 13 s (bands at 34 k-points) to 20 s (bands at 17 k-points) on 4 vCPUs (Intel Xeon), summing to 62 s.", "Gaussian-process model of a hybrid's correction to the bands, 4 runs: 1 to 3 s each on 4 vCPUs (AMD EPYC), summing to 9 s.", "HSE06+SOC single point with band energies, 3 runs (6 atoms, 64 k-points, light settings): from 66 s (bands at 20 k-points) to 1.9 min (bands at 28 k-points) on 16 vCPUs (Intel Xeon), summing to 4.4 min.", "HSE06+SOC single point with band energies, 4 runs (6 atoms, 64 k-points, light settings): from 60 s (bands at 33 k-points) to 20 min (bands at 309 k-points) on 16 vCPUs (Intel Xeon), summing to 30 min.", "BoltzTraP2, band interpolation and Boltzmann transport, 3 runs (6 atoms, 12 bands): from 40 s (404 irreducible k-points) to 41 s (664 irreducible k-points) on 4 vCPUs (AMD EPYC), summing to 2.0 min.", "BoltzTraP2, band interpolation and search for valleys (6 atoms, 12 bands, 306 irreducible k-points): 5 s on 4 vCPUs (AMD EPYC).", "Together these used 9.4 vCPU-hours."]}}